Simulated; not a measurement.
{"formula": "CsRe6S8Br3", "space_group": "P2_1/c", "property": "electric field gradients and quadrupole couplings", "method": {"name": "r²SCAN", "program": "dft", "known_error": "In our tests on 74 crystals, 83 quadrupole couplings of various elements lay typically 10% from the measured ones, and within 25% four times in five, though small ones can be far off."}, "notes": ["The gradients are for atoms at rest. Vzz is the tensor's principal value of largest size. A coupling is the size of eQVzz/h, for the isotope's tabulated quadrupole moment Q (Stone, IAEA, INDC(NDS)-0833, 2021). A site's number counts its element's sites in the structure's order. The gradients are calculated with harder PAW data than usual, which can change the gradients at elements other than Re by about a tenth.", "Spin–orbit coupling is left out, which can move the gradients at and beside Re. In our tests it moved some heavy elements' by next to nothing, and Bi's in Bi₂Se₃ by over half.", "The remaining notes are on the crystal's structure and ground state.", "The gap in r²SCAN is typically 20 to 30% too narrow, by our tests."], "caution": "Some of these results are doubtful; see the notes after them.", "structure": {"cell": {"a": 6.395, "b": 19.088, "c": 15.781, "beta": 106.32}, "sites": [["Cs", "4e", 0.035, 0.0218, 0.2482], ["Re", "4e", 0.1705, 0.7378, 0.4588], ["Re", "4e", 0.2427, 0.2402, 0.4561], ["Re", "4e", 0.4223, 0.6653, 0.0478], ["Re", "4e", 0.4592, 0.705, 0.6046], ["Re", "4e", 0.4687, 0.7072, 0.8982], ["Re", "4e", 0.4945, 0.1629, 0.0451], ["S", "4e", 0.1565, 0.6427, 0.9088], ["S", "4e", 0.1558, 0.7219, 0.1068], ["S", "4e", 0.2236, 0.6198, 0.5133], ["S", "4e", 0.2336, 0.7, 0.3235], ["S", "4e", 0.229, 0.1404, 0.9061], ["S", "4e", 0.2282, 0.2195, 0.1042], ["S", "4e", 0.2956, 0.1223, 0.5103], ["S", "4e", 0.3056, 0.2023, 0.3209], ["Br", "4e", 0.3707, 0.547, 0.1143], ["Br", "4e", 0.4428, 0.0448, 0.1121], ["Br", "4e", 0.4663, 0.6373, 0.7522]], "relaxed_in": "r²SCAN", "starting_structure": "a measured one from the Crystallography Open Database"}, "values": {"sites": {"Cs": {"Vzz_1e21_V_per_m2": -4.72, "asymmetry": 0.34, "isotope": "133Cs", "quadrupole_coupling_size_MHz": 0.391, "highest_NQR_line_MHz": 0.083}, "Re1": {"Vzz_1e21_V_per_m2": -9.54, "asymmetry": 0.83, "Vzz_axis": "towards a neighbouring S", "isotope": "187Re", "quadrupole_coupling_size_MHz": 448, "highest_NQR_line_MHz": 122}, "Re2": {"Vzz_1e21_V_per_m2": -10.3, "asymmetry": 0.78, "Vzz_axis": "towards a neighbouring S", "isotope": "187Re", "quadrupole_coupling_size_MHz": 482, "highest_NQR_line_MHz": 132}, "Re3": {"Vzz_1e21_V_per_m2": -3.85, "asymmetry": 0.97, "isotope": "187Re", "quadrupole_coupling_size_MHz": 181, "highest_NQR_line_MHz": 48.0}, "Re4": {"Vzz_1e21_V_per_m2": 13.1, "asymmetry": 0.29, "Vzz_axis": "towards a neighbouring Br", "isotope": "187Re", "quadrupole_coupling_size_MHz": 613, "highest_NQR_line_MHz": 181}, "Re5": {"Vzz_1e21_V_per_m2": 13.5, "asymmetry": 0.3, "Vzz_axis": "towards a neighbouring Br", "isotope": "187Re", "quadrupole_coupling_size_MHz": 634, "highest_NQR_line_MHz": 187}, "Re6": {"Vzz_1e21_V_per_m2": -3.99, "asymmetry": 0.98, "isotope": "187Re", "quadrupole_coupling_size_MHz": 187, "highest_NQR_line_MHz": 49.7}, "S1": {"Vzz_1e21_V_per_m2": -1.2, "asymmetry": 0.41, "isotope": "33S", "quadrupole_coupling_size_MHz": 2.01, "highest_NQR_line_MHz": 1.03}, "S2": {"Vzz_1e21_V_per_m2": -3.96, "asymmetry": 1.0, "isotope": "33S", "quadrupole_coupling_size_MHz": 6.65, "highest_NQR_line_MHz": 3.84}, "S3": {"Vzz_1e21_V_per_m2": 0.73, "asymmetry": 1.0, "isotope": "33S", "quadrupole_coupling_size_MHz": 1.22, "highest_NQR_line_MHz": 0.704}, "S4": {"Vzz_1e21_V_per_m2": 1.46, "asymmetry": 0.31, "isotope": "33S", "quadrupole_coupling_size_MHz": 2.45, "highest_NQR_line_MHz": 1.25}, "S5": {"Vzz_1e21_V_per_m2": -1.14, "asymmetry": 0.45, "isotope": "33S", "quadrupole_coupling_size_MHz": 1.91, "highest_NQR_line_MHz": 0.986}, "S6": {"Vzz_1e21_V_per_m2": 3.95, "asymmetry": 0.99, "isotope": "33S", "quadrupole_coupling_size_MHz": 6.63, "highest_NQR_line_MHz": 3.82}, "S7": {"Vzz_1e21_V_per_m2": 0.73, "asymmetry": 0.88, "isotope": "33S", "quadrupole_coupling_size_MHz": 1.22, "highest_NQR_line_MHz": 0.682}, "S8": {"Vzz_1e21_V_per_m2": 1.44, "asymmetry": 0.36, "isotope": "33S", "quadrupole_coupling_size_MHz": 2.42, "highest_NQR_line_MHz": 1.24}, "Br1": {"Vzz_1e21_V_per_m2": 36.3, "asymmetry": 0.15, "isotope": "79Br", "quadrupole_coupling_size_MHz": 271, "highest_NQR_line_MHz": 136}, "Br2": {"Vzz_1e21_V_per_m2": 36.5, "asymmetry": 0.16, "isotope": "79Br", "quadrupole_coupling_size_MHz": 272, "highest_NQR_line_MHz": 137}, "Br3": {"Vzz_1e21_V_per_m2": 31.8, "asymmetry": 0.92, "isotope": "79Br", "quadrupole_coupling_size_MHz": 237, "highest_NQR_line_MHz": 134}}}, "ground_state": {"method": "r²SCAN", "program": "dft", "energy_above_hull_meV_per_atom": 2, "magnetic_order": "none"}, "notes_on_the_results": {"notes": ["By Löwdin's projections, Re2's d orbitals hold 5.84 electrons, and dxy + dx²−y² − (dxz + dyz)/2 − dz² is −0.04, with z along the axis of Vzz; Re4's d orbitals hold 5.82 electrons, and dxy + dx²−y² − (dxz + dyz)/2 − dz² is +0.03, with z along the axis of Vzz; Re5's d orbitals hold 5.82 electrons, and dxy + dx²−y² − (dxz + dyz)/2 − dz² is +0.03, with z along the axis of Vzz. These counts move charge from anions to cations, so they compare only between sites with like neighbours, and to about 0.03 electron. A positive imbalance makes Vzz more positive, but uneven p orbitals, which aren't counted, often outweigh it.", "Where the asymmetry is near 1, Vzz's sign and axis say little.", "The remaining notes are on the crystal's structure and ground state.", "Its volume ends 5% larger than in the measured structure from which it began, which is beyond the usual error."]}, "run_times": {"this_property": ["r²SCAN single point with electric field gradients (72 atoms, 20 k-points, 800 eV cutoff): 27 min on 16 vCPUs (Intel Xeon).", "r²SCAN single point (72 atoms, 20 k-points): 3.5 min on 16 vCPUs (Intel Xeon).", "Together these used 8.2 vCPU-hours."]}}